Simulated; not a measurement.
{"material": "amorphous Ti₃₀Si₂₄Zr₂₄Ge₂₂ oxide", "family": "optical oxide films and glasses", "design": {"base": "Ti", "second": "Si", "second_percent": 24, "third": "Zr", "third_percent": 24, "fourth": "Ge", "fourth_percent": 22}, "nominal_atomic_percent": {"Ge": 7.33, "O": 66.67, "Si": 8.0, "Ti": 10.0, "Zr": 8.0}, "method": "The learned potential PET-MAD-S 1.6 cooled 6 melts of about 100 atoms (starting temperature 3100 to 4100 K) at 68 to 89 K/ps, with its pressure corrected to DFT's, to 45% of their starting temperature, and then to 300 K in a few ps. r²SCAN+rVV10 then relaxed each glass's atoms and volume at 0 K. Springs kept the hot anions from pairing. So fast a quench leaves more disorder than a real glass has, and the composition may really crystallise or unmix. VASP then calculated the cells in r²SCAN+rVV10 at one k-point, without spin. A cell counts as relaxed if no force is over 0.15 eV/Å. A learned potential proposes how the ions follow a strain or a field, and directions in which it slides are pinned. That can leave one cell's modulus a fifth too high. The moduli are Voigt's averages, an upper bound. Neighbours are counted within 1.32 times the cation's usual distance to its three nearest anions, and their means are over the cations. The mean bond length averages each kind of bond's median. The formation energy is from the elements' crystals and molecules, whose runs had their own cutoff and k-meshes, with no correction. The electrons' responses are plain r²SCAN's. The spectrum is of independent electrons on a finer mesh, with the empty bands raised by HSE06's shift. Tauc's line is fitted where α is 30,000 to 200,000 per cm, and no gap is given where it ends well below the cells' lowest transitions. The index is at 633 nm, from ε∞ in a finite field, with that spectrum's dispersion.", "check_against_measurements": {"summary": "Against measurements on dense films and bulk glasses of oxides and oxynitrides, this method's mean error, and its root-mean-square error in a change, were: density 1% low and 5% (45 cases); Young's modulus 18% low and 21% (29 cases); index 1% high and 3% (34 cases); dielectric constant κ 3% low and 37% (76 cases); Tauc gap 13% low and 23% (31 cases, and 1 with no value). Over amorphous materials of all sorts, they were 1% high and 2% for 50 bond lengths, and 1% high and 13% for 53 coordination numbers. No formation energy or thermal conductivity was compared.", "properties": {"density": {"bar": "met", "least_change_taken_as_resolved": "12%"}, "Young's modulus": {"bar": "missed, with an error in a change of 21% (23% among films), against a bar of 11% and 64% for predicting no change", "least_change_taken_as_resolved": "26%"}, "refractive index": {"bar": "missed, with an error in a change of 4.1% among films, against a bar of 3.5% and 19% for predicting no change", "least_change_taken_as_resolved": "7%"}, "dielectric constant κ": {"bar": "missed, with an error in a change of 37% (45% among films), against a bar of 15% and 90% for predicting no change", "least_change_taken_as_resolved": "57%"}, "Tauc gap": {"bar": "missed, with an error in a change of 23%, against a bar of 9% and 39% for predicting no change", "least_change_taken_as_resolved": "26%"}, "mean bond length": {"bar": "missed, with an error in a change of 2.7% among films, against a bar of 2% and 22% for predicting no change", "least_change_taken_as_resolved": "4%"}, "mean coordination number": {"bar": "missed, with an error in a change of 13% (15% among films), against a bar of 10% and 69% for predicting no change", "least_change_taken_as_resolved": "17%"}}}, "density_g_per_cm3": {"mean": 3.938, "standard_error": 0.057, "cells": 6}, "youngs_modulus_gpa": {"mean": 91.863, "standard_error": 3.754, "cells": 6}, "refractive_index": {"mean": 1.946, "standard_error": 0.017, "cells": 4}, "static_dielectric_constant": {"mean": 12.766, "standard_error": 0.556, "cells": 4}, "tauc_gap_ev": {"mean": 4.47, "standard_error": 0.016, "cells": 4}, "mean_coordination": {"mean": 4.98, "standard_error": 0.03, "cells": 6}, "mean_bond_length_angstrom": {"mean": 1.893, "standard_error": 0.004, "cells": 6}, "formation_energy_ev_per_atom": {"mean": -2.924, "standard_error": 0.006, "cells": 6}, "reuss_lower_bound_on_youngs_modulus_gpa": 85.826, "neighbours": {"Ge": {"O": {"number": 4.364, "median_distance_angstrom": 1.772}}, "O": {"Ge": {"number": 0.48, "median_distance_angstrom": 1.772}, "Si": {"number": 0.48, "median_distance_angstrom": 1.627}, "Ti": {"number": 0.782, "median_distance_angstrom": 1.904}, "Zr": {"number": 0.748, "median_distance_angstrom": 2.13}}, "Si": {"O": {"number": 4.0, "median_distance_angstrom": 1.627}}, "Ti": {"O": {"number": 5.217, "median_distance_angstrom": 1.904}}, "Zr": {"O": {"number": 6.229, "median_distance_angstrom": 2.13}}}, "spectrum": {"note": "Near and below the gap it includes the defect states that so fast a quench leaves.", "photon_energy_ev": [3.5, 4.0, 4.5, 5.0, 5.5, 6.0, 6.5, 7.0, 7.5], "epsilon_2": [0.0, 0.0, 0.032, 0.431, 1.425, 2.269, 3.003, 3.325, 3.663]}, "notes_on_the_results": {"remarks": ["HSE06's highest filled and lowest empty levels at Γ, which may be a defect's, lie 4.75, 4.09, 4.14, 4.49 eV apart in the cells. It puts the six levels on each side of the gap 1.25 eV further apart, on average, than r²SCAN does.", "Tauc's line is fitted to the cells' mean r²SCAN spectrum of independent electrons, raised by that much, where α is 30,000 to 200,000 cm⁻¹. α first reaches 10,000 cm⁻¹ at 4.70 eV and 100,000 cm⁻¹ at 5.25 eV.", "The cells' own indices are 1.947, 1.958, 1.980, 1.898, and those cells' mean density is 3.948 g/cm³."]}, "run_times": ["melt and quench on the learned potential PET-MAD-S 1.6 (with VASP's single points, to correct its pressure), 6 runs (99 to 102 atoms): 7,425 to 14,618 s each on 4 vCPUs (AMD EPYC).", "r²SCAN+rVV10 relaxation in VASP, 6 runs (99 to 102 atoms): 969 to 3,484 s each on 16 vCPUs (AMD EPYC, Intel Xeon).", "r²SCAN response to a field in VASP, 4 runs (99 to 102 atoms): 1,648 to 2,562 s each on 16 vCPUs (AMD EPYC).", "r²SCAN+rVV10 force constants in VASP, 4 runs (99 to 102 atoms): 940 to 1,329 s each on 16 vCPUs (AMD EPYC, Intel Xeon).", "r²SCAN+rVV10 elastic constants in VASP, 6 runs (99 to 102 atoms): 2,009 to 2,480 s each on 16 vCPUs (AMD EPYC).", "HSE06 levels in VASP, 4 runs (99 to 102 atoms): 210 to 455 s each on 16 vCPUs (AMD EPYC, Intel Xeon).", "r²SCAN optical spectrum in VASP, 4 runs (99 to 102 atoms): 835 to 1,113 s each on 16 vCPUs (AMD EPYC).", "r²SCAN response to a field in VASP (again, by damped steps, as the Born charges had missed their sum rule) (99 atoms): 1,720 s on 16 vCPUs (Intel Xeon)."]}